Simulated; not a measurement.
{"formula": "MoP", "space_group": "P-6m2", "property": "optical response and colour of a metal", "method": {"name": "r²SCAN", "program": "dft", "known_error": "In our tests on 21 metals, its reflectance near 633 nm missed the measured one by 4 percentage points in the median, but by 19 to 28 in copper, TiN and AuAl₂, and in an earlier test by 38 in VN."}, "notes": ["The spectrum is that of independent particles, without local fields or spin–orbit coupling. The free electrons' damping isn't calculated, but taken as 0.1 eV. The transitions between bands are smeared by 0.1 eV, and their lifetimes, which would smooth peaks and dips, are left out.", "A reflectance is a flat surface's at normal incidence, and the colour is that of its mirror reflection in daylight. They and ε are means over polarisations. The film is free-standing and has that mean ε, and the sunlight is AM1.5G. The sphere is far smaller than the wavelength, and a value for a range is a mean over photon energy.", "The lowest plasmon is taken as the first energy at which ε₁ rises through zero with an ε₂ under 2, or under 5 if that zero is sharp. The strongest peak of energy loss can lie far higher."], "values": {"unscreened_plasma_energy_of_free_electrons_eV": 5.51, "least_unscreened_plasma_energy_over_polarisations_eV": 5.2, "polarisation_of_plasmon_and_onset": "along c", "lowest_plasmon_eV": 1.22, "interband_onset_eV": 1.13, "width_of_clear_window_above_plasmon_eV": 0.0, "reflectance_percent": {"450 nm": 49, "550 nm": 47, "633 nm": 46, "650 nm": 45}, "permittivity_at_633_nm": {"ε1": 15, "ε2": 18}, "interband_ε2": {"0.5 eV": 2.6, "0.75 eV": 5.0, "1 eV": 9.4, "1.25 eV": 8.5, "1.5 eV": 8.6, "2 eV": 19, "3 eV": 17, "5 eV": 19}, "colour_CIELAB": {"L*": 74, "a*": 1, "b*": -1, "C*": 2}, "sunlight_absorbed_by_an_opaque_piece_percent": 50, "daylight_through_a_10_nm_film_percent": 24, "width_of_hyperbolic_range_eV": 0.0, "absorption_of_a_small_sphere_in_water_um2_per_um3": {"400 to 700 nm": 9.6, "700 to 1350 nm": 7.8}, "mean_interband_ε2_from_800_to_2500_nm": 7.2}, "structure": {"cell": {"a": 3.235, "c": 3.182}, "sites": [["Mo", "1a", 0, 0, 0], ["P", "1d", "1/3", "2/3", 0.5]], "relaxed_in": "r²SCAN", "starting_structure": "a measured one from the Crystallography Open Database"}, "ground_state": {"method": "r²SCAN", "program": "dft", "energy_above_hull_meV_per_atom": 0, "magnetic_order": "none"}, "notes_on_the_results": {"notes": ["The free electrons' plasma energy is 5.51 eV (5.2 across c and 6.1 along c). The plasmon is given for light polarised along c, where the crystal conducts best. With the transitions between bands, the lowest plasmon lies at 1.22 eV, where that polarisation's ε₁ rises through zero and ε₂, with the free electrons' part, is 3.4. With such a loss a zero counts only if its width is under a fifth of its energy, and this one's is 0.14 eV, which depends on the assumed damping. By axis, the lowest plasmons are: none under 8 eV (a zero at 1.16 eV is too damped) across c and 1.22 eV along c.", "Up to 8 eV, the mean ε₂ of the transitions between bands has local peaks of 18 at 2.1 eV and 21 at 5.2 eV. For light polarised along c, the ε₂ of the transitions between bands first reaches 1 at 1.13 eV. It is over 1 at the plasmon, so no clear window, in which it would stay under 1, opens there.", "At 633 nm, by axis, ε is 13 + 13i across c and 19 + 29i along c. Depending on the polarisation, it reflects 42% across c and 55% along c, a contrast of 13 points.", "Between 0.5 and 5 eV, a small sphere of it in water absorbs with its most prominent peak at 3.84 eV, where its cross-section for each volume is 28 μm² per μm³ and ε is 2.8 + 8.6i for the polarisation that absorbs most. The sphere's plasmon needs ε₁ near −3.5 and a small ε₂.", "From 5.61 eV to 6.54 eV, ε₁ is negative for one polarisation and positive for another, and that is the widest of several such stretches. But to count as hyperbolic it has to be larger in size than ε₂ in both, and no such range is 0.05 eV wide. Within that stretch it comes nearest at 5.96 eV, where ε is 6.6 + 14i across c and −10 + 23i along c."]}, "run_times": {"this_property": ["r²SCAN single point with independent-particle optics (2 atoms, 2,366 k-points, 15 empty bands): 73 s on 4 vCPUs (AMD EPYC)."]}}